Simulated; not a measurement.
{"film": "amorphous SiOCN with 11% H", "guest": "Cu", "charge": "0", "method": "Plane-wave PAW DFT in our DFT code, at Γ, in fixed periodic cells with one added atom of the guest. Many starts were proposed by a learned potential, and r²SCAN found every structure here, with a cutoff of 330 eV, coarse grids and a held total spin. Energies are single points at those structures, with a free spin and the program's search for lower electronic states, in r²SCAN, r²SCAN+rVV10 and PBEsol at 570 eV, and in HSE06 and DD-PBE0 at 510 eV. (The cutoffs are smooth, and the program's warnings quote their upper ends, 10% higher.) Another method may prefer another site, spin or path than r²SCAN's. DD-PBE0 is PBE0 with 1/ε∞ of exact exchange, here 0.36. A full shell with a wide gap was tested for a magnetic state only in r²SCAN. There is no spin–orbit coupling, and no thermal or zero-point term. A cell's highest filled and lowest empty Kohn–Sham levels are given where they lie at the guest, shifted for its images, which can put them outside the gap.", "cells": "The film is modelled by 5 periodic cells, with no surface, which were chosen from 12 for a low energy and a wide gap. Each was built from chosen groups, with no dangling bond, by Wooten, Winer and Weaire's bond switching on our own rough springs, at a chosen 2.25 g/cm³, so its chemistry is assumed, and a deposited film has more defects. The learned potential PET-MAD-S 1.6 then relaxed each, with or without a brief anneal, and kept whichever of 40 or more local disturbances lowered it, and r²SCAN+rVV10 relaxed it to zero stress. This record uses 3 of them.", "check_against_measurements": "This film and charge haven't been checked. In the method's main check, which it missed, singly charged ions' barriers in SiO₂ and As₂Se₃ were about a quarter too low. Six looser comparisons were from 56% too low to 31% too high, and four disputed or doubtful measurements were missed by factors of 2 to 9.", "known_errors": "Cells' barriers scatter by a median 21% of their mean. A missed chain leaves a barrier too high, and a missed site too low. Searched twice as hard from another seed, 11 barriers under 2.8 eV moved by a mean of 7% (37% at worst). Higher ones are usually too high: 11 moved by a mean of 12% (39% at worst), mostly downwards. The RPA, at r²SCAN's structures, differed from 113 full shells' barriers by a mean of 4%, and VASP's r²SCAN from 14 barriers by 1%. In cells four times as large, 9 barriers at charge +1 moved by a mean of 1.4%, and 3 other saddles weren't found again. Real films have rarer and deeper traps, and other defects, than a few small cells do.", "film_alone": {"atoms_in_a_cell": {"Si": 40, "O": 40, "N": 18, "C": 10, "H": 14}, "density_g_per_cm3": 2.35, "r²SCAN_permittivity_at_Γ_as_a_median_of_three_cells": {"static": 4.79, "optical": 2.75}, "gap_at_Γ_eV": {"r²SCAN": 4.75, "r²SCAN+rVV10": 4.66, "PBEsol": 4.15, "HSE06": 5.63, "DD-PBE0": 7.36}}, "definitions": "A cell's barrier is the highest top on the lowest chain of hops found that takes the guest from its lowest site to a site at least 10 Å away, and counts from the lowest site. The search, in r²SCAN, pulled the guest from the low sites in many directions, ran elastic bands between some of them, converged the saddles that mattered, and relaxed to both sides of each. The other methods were run only at the first site and r²SCAN's one or two highest tops, so they can miss their own highest. It's that atom's own barrier, with no field and no other defect. The charge is the whole cell's, and the barrier has no correction for its images. The film's strain energy is that of its atoms as they stand, with the guest taken away, over the untouched film. Its lasting change compares the last site with the first, each emptied and relaxed. Two of the film's atoms count as bonded up to 0.33 Å over their covalent radii's sum, unless both are Si, Ge, B or P and they share two or more N, O or C neighbours. A bond is listed as broken or made only if their distance also changes by over 0.5 Å, and a metal's contacts with metals, Si or Ge aren't listed.", "this_charge's_mean_energy_over_the_stablest_at_mid-gap_eV": {"r²SCAN": 0.0, "HSE06": 0.38}, "mean_barrier_eV": {"r²SCAN": 1.79, "r²SCAN+rVV10": 1.76, "PBEsol": 1.67, "HSE06": 1.62, "DD-PBE0": 1.67}, "methods_spread_percent_of_r²SCAN's": 9, "methods_agree_on_the_cells'_order": true, "rates": {"about": "log₁₀ of the rate a second of such a move, from each method's mean barrier, with an assumed prefactor of 10¹³ a second, no field, and the film and the charge unchanged. An error of 0.2 eV is 1.5 powers of ten at 400 °C.", "100 °C": {"r²SCAN": -11.2, "r²SCAN+rVV10": -10.8, "PBEsol": -9.6, "HSE06": -8.9, "DD-PBE0": -9.6, "r²SCAN's_slowest_and_fastest_cells": [-21.2, -5.8]}, "400 °C": {"r²SCAN": -0.4, "r²SCAN+rVV10": -0.2, "PBEsol": 0.5, "HSE06": 0.9, "DD-PBE0": 0.5, "r²SCAN's_slowest_and_fastest_cells": [-6.0, 2.6]}}, "by_cell": {"cell 1": {"search": "206 pulls and 24 bands met 67 sites and 17 converged saddles, in 7,055 force calls, of which the last 4,053 gained little or nothing.", "barrier_eV": {"r²SCAN": 1.44, "r²SCAN+rVV10": 1.41, "PBEsol": 1.32, "HSE06": 1.22, "DD-PBE0": 1.17}, "r²SCAN": {"lowest_site": {"film's_bonds_changed": {"broken": {"Si–C": 1}}, "neighbours_Å": "C 1.95, O 1.99, Si 2.19", "guest's_Bader_charge_e": 0.26, "cell's_moment_μB": 1.0, "guest's_Hirshfeld_moment_μB": 0.36, "highest_filled_level": {"over_the_film's_valence_edge_eV": 2.12, "share_on_the_guest": 0.35}, "lowest_empty_level": {"over_the_film's_valence_edge_eV": 3.19, "share_on_the_guest": 0.37}, "film's_strain_energy_eV": 3.12, "atoms_within_3.6_Å_of_the_guest_xyz": "C -1.13 -0.67 -1.44; O 1.42 1.38 -0.12; Si -0.29 -1.68 1.36; H -1.78 0.16 -1.71; H -1.73 -1.54 -1.19; Si 0.23 -0.94 -2.60; O 1.04 0.53 -2.67; Si 2.19 1.01 -1.65; O -1.44 -1.20 2.39; H -2.33 2.18 0.51; O 1.27 -2.11 -2.13; N 1.17 -2.06 2.29; Si 1.81 2.54 1.12; O -0.89 -3.14 0.82; O 3.21 -0.24 1.22; N -1.92 2.68 1.30; Si 2.68 -1.78 1.54"}, "highest_top": {"distance_from_the_lowest_site_Å": 2.0, "film's_bonds_changed_since_then": {"made": {"Si–C": 1}}, "neighbours_Å": "H 1.94, H 2.07, O 2.18, O 2.31", "guest's_Bader_charge_e": 0.17, "cell's_moment_μB": 1.0, "guest's_Hirshfeld_moment_μB": 0.46, "highest_filled_level": {"over_the_film's_valence_edge_eV": 2.6, "share_on_the_guest": 0.4}, "lowest_empty_level": {"over_the_film's_valence_edge_eV": 3.86, "share_on_the_guest": 0.36}, "film's_strain_energy_eV": 0.26, "atoms_within_3.6_Å_of_the_guest_xyz": "H -0.70 -1.73 0.51; H -1.03 1.68 -0.63; O 1.94 -0.28 0.96; O 1.37 -1.23 -1.39; H -1.67 0.36 1.66; Si 2.65 -0.63 -0.56; N -1.04 2.58 -0.12; C -0.26 -2.75 0.39; Si -0.65 2.37 1.58; N -1.49 1.06 2.39; Si 0.71 -2.76 -1.23; Si 2.28 0.92 2.13; C 1.25 2.46 1.93; H 0.69 2.97 -1.83; H -1.16 -3.36 0.19"}, "hops": [{"top_eV": 1.13, "neighbours_at_the_top_Å": "H 2.05, O 2.07, Si 2.32, N 2.54", "next_site_eV": 0.68, "neighbours_there_Å": "N 2.04, Si 2.46, O 2.47", "guest_moves_Å": 2.1, "film's_largest_move_Å": 1.6}, {"top_eV": 1.44, "neighbours_at_the_top_Å": "H 1.94, H 2.07, O 2.18, O 2.31", "next_site_eV": 0.93, "neighbours_there_Å": "O 2.04", "guest_moves_Å": 6.2, "film's_largest_move_Å": 0.7, "lesser_sites_passed": 3}, {"top_eV": 1.1, "neighbours_at_the_top_Å": "none (the nearest is H at 2.52)", "next_site_eV": 0.91, "neighbours_there_Å": "O 2.05", "guest_moves_Å": 2.1, "film's_largest_move_Å": 0.1}, {"top_eV": 1.2, "neighbours_at_the_top_Å": "H 1.97, O 2.21", "next_site_eV": 0.89, "neighbours_there_Å": "N 2.07", "guest_moves_Å": 4.1, "film's_largest_move_Å": 0.4}, {"top_eV": 1.12, "neighbours_at_the_top_Å": "O 2.38", "next_site_eV": 1.02, "neighbours_there_Å": "O 2.09", "guest_moves_Å": 2.7, "film's_largest_move_Å": 0.1, "lesser_sites_passed": 1}], "film's_bonds_changed_at_the_end": {"made": {"Si–C": 1}}, "lasting_change_in_the_film_eV": 0.0}}, "cell 2": {"search": "288 pulls and 43 bands met 70 sites and 15 converged saddles, in 9,147 force calls, of which the last 4,035 gained little or nothing.", "barrier_eV": {"r²SCAN": 1.4, "r²SCAN+rVV10": 1.36, "PBEsol": 1.34, "HSE06": 1.4, "DD-PBE0": 1.5}, "r²SCAN": {"lowest_site": {"film's_bonds_changed": {"broken": {"Si–C": 1}}, "neighbours_Å": "C 1.98, Si 2.18, O 2.30, C 2.31, N 2.38, Si 2.67", "guest's_Bader_charge_e": 0.25, "cell's_moment_μB": 1.0, "guest's_Hirshfeld_moment_μB": 0.24, "highest_filled_level": {"over_the_film's_valence_edge_eV": 2.02, "share_on_the_guest": 0.25}, "lowest_empty_level": {"over_the_film's_valence_edge_eV": 2.82, "share_on_the_guest": 0.26}, "film's_strain_energy_eV": 1.82, "atoms_within_3.6_Å_of_the_guest_xyz": "C -1.22 -1.49 -0.41; Si -0.26 1.01 1.91; O 1.44 -1.39 -1.14; C 0.10 2.25 0.51; N -1.02 0.81 -1.99; Si 0.33 -2.42 -0.60; Si -2.21 -0.33 -1.36; Si 1.97 1.79 0.04; Si -0.71 2.35 -1.20; N 2.84 0.67 1.12; Si -2.08 -2.23 0.98; C 2.39 1.24 -1.78; Si 2.68 -0.59 -1.84; O 0.88 -3.09 0.78; O 1.00 1.04 2.98; O -1.05 -2.23 2.26; N -3.32 0.51 -0.26; Si 2.19 0.00 2.61; O 1.58 -1.52 2.68; Si 0.52 -2.66 2.30"}, "highest_top": {"distance_from_the_lowest_site_Å": 4.7, "film's_bonds_changed_since_then": {"made": {"Si–C": 1}}, "neighbours_Å": "H 1.92, O 2.22, Si 2.25, N 2.27, O 2.37, N 2.43", "guest's_Bader_charge_e": 0.37, "cell's_moment_μB": 1.0, "guest's_Hirshfeld_moment_μB": 0.32, "highest_filled_level": {"over_the_film's_valence_edge_eV": 2.09, "share_on_the_guest": 0.35}, "lowest_empty_level": {"over_the_film's_valence_edge_eV": 3.13, "share_on_the_guest": 0.32}, "film's_strain_energy_eV": 2.03, "atoms_within_3.6_Å_of_the_guest_xyz": "H 1.26 -0.92 1.12; O 0.80 1.78 1.05; Si -0.41 -2.09 -0.72; N 0.86 -0.80 -1.94; O -0.48 1.46 -1.81; N -1.75 1.64 0.41; C 2.28 -0.52 1.13; Si -2.02 1.55 -1.29; Si 0.48 0.61 -2.79; Si -0.52 2.75 0.95; H -2.27 -1.69 0.89; Si 2.25 1.26 1.63; C -2.22 -2.16 -0.09; O 0.69 -3.02 0.15; H -2.52 1.52 1.05; N -2.84 0.19 -1.89; Si 3.40 -0.92 -0.37; H 2.78 -1.10 1.92"}, "hops": [{"top_eV": 1.1, "top_is": "a site with next to no barrier beside it", "neighbours_at_the_top_Å": "C 1.96, N 1.97, H 2.07, Si 2.18, O 2.31", "next_site_eV": 0.66, "neighbours_there_Å": "C 1.92, N 2.04, Si 2.21, O 2.44", "guest_moves_Å": 3.3, "film's_largest_move_Å": 1.7, "lesser_sites_passed": 2}, {"top_eV": 1.34, "neighbours_at_the_top_Å": "N 1.86, H 1.99, C 2.00, Si 2.33, Si 2.35", "next_site_eV": 1.09, "neighbours_there_Å": "N 1.91, H 1.96, Si 2.20, O 2.36, O 2.52", "guest_moves_Å": 1.3, "film's_largest_move_Å": 1.3}, {"top_eV": 1.4, "neighbours_at_the_top_Å": "H 1.92, O 2.22, Si 2.25, N 2.27, O 2.37, N 2.43", "next_site_eV": 1.09, "neighbours_there_Å": "N 2.02, H 2.06, H 2.10, Si 2.33", "guest_moves_Å": 1.4, "film's_largest_move_Å": 0.7}, {"top_eV": 1.27, "neighbours_at_the_top_Å": "H 1.95, N 2.05, H 2.18, Si 2.90", "next_site_eV": 0.65, "neighbours_there_Å": "N 1.99, H 2.16, H 2.22", "guest_moves_Å": 4.1, "film's_largest_move_Å": 1.0, "lesser_sites_passed": 1}, {"top_eV": 1.01, "top_is": "a site with next to no barrier beside it", "neighbours_at_the_top_Å": "O 2.12", "next_site_eV": 1.01, "neighbours_there_Å": "O 2.12", "guest_moves_Å": 2.1, "film's_largest_move_Å": 0.8}], "film's_bonds_changed_at_the_end": {"made": {"Si–C": 1}}, "lasting_change_in_the_film_eV": 0.0}}, "cell 3": {"search": "6 paths that a learned potential proposed, 209 pulls (6 of them drawing together atoms of the film that had lost a bond) and 7 bands met 77 sites and 12 converged saddles, in 6,986 force calls, of which the last 3,694 gained little or nothing.", "barrier_eV": {"r²SCAN": 2.53, "r²SCAN+rVV10": 2.5, "PBEsol": 2.34, "HSE06": 2.25, "DD-PBE0": 2.33}, "r²SCAN": {"lowest_site": {"film's_bonds_changed": {"broken": {"Si–C": 1}}, "neighbours_Å": "C 1.94, O 2.05, Si 2.21", "guest's_Bader_charge_e": 0.27, "cell's_moment_μB": 1.0, "guest's_Hirshfeld_moment_μB": 0.39, "highest_filled_level": {"over_the_film's_valence_edge_eV": 1.9, "share_on_the_guest": 0.37}, "lowest_empty_level": {"over_the_film's_valence_edge_eV": 3.04, "share_on_the_guest": 0.39}, "film's_strain_energy_eV": 2.12, "atoms_within_3.6_Å_of_the_guest_xyz": "C 0.47 -0.32 1.85; O -1.69 1.15 0.12; Si 1.68 -0.84 -1.17; H -0.14 -1.19 2.11; H 1.53 -0.58 1.96; Si -2.92 0.33 -0.62; Si 0.07 1.15 2.83; N 2.19 0.43 -2.25; O 3.05 -0.99 -0.24; O 1.43 -2.19 -2.08; Si -2.36 2.17 1.34; O -3.37 -0.75 0.50; O -1.40 1.87 2.61; O 0.91 2.47 2.31"}, "highest_top": {"distance_from_the_lowest_site_Å": 2.9, "film's_bonds_changed_since_then": {"made": {"Si–C": 1}}, "neighbours_Å": "O 2.12", "guest's_Bader_charge_e": 0.14, "cell's_moment_μB": 1.0, "guest's_Hirshfeld_moment_μB": 0.56, "highest_filled_level": {"over_the_film's_valence_edge_eV": 3.02, "share_on_the_guest": 0.56}, "lowest_empty_level": {"over_the_film's_valence_edge_eV": 4.03, "share_on_the_guest": 0.42}, "film's_strain_energy_eV": 0.09, "atoms_within_3.6_Å_of_the_guest_xyz": "O 1.61 0.71 -1.19; H -0.08 2.06 1.27; Si 2.00 2.07 -0.21; H 1.38 1.54 2.02; O -1.87 -1.66 1.50; C 0.95 2.39 1.45; O 1.48 -1.91 -1.95; Si 1.88 -0.41 -2.44; O -1.91 -2.14 -1.25; Si -2.74 -1.74 0.08; N -3.24 -0.16 -0.29"}, "hops": [{"top_eV": 2.53, "neighbours_at_the_top_Å": "O 2.12", "next_site_eV": 2.24, "neighbours_there_Å": "O 2.13, N 2.25, Si 2.45", "guest_moves_Å": 10.9, "film's_largest_move_Å": 1.4, "lesser_sites_passed": 6}], "film's_bonds_changed_at_the_end": {"made": {"Si–C": 1}}, "lasting_change_in_the_film_eV": 0.0}}}, "run_times": ["further relaxations at one charge, in r²SCAN at the searches' cutoff, in our DFT code, 3 runs (123 atoms): 100 to 129 s each on one H200.", "a stretch of the search for hops, in r²SCAN at the searches' cutoff, in our DFT code, 4 runs (123 atoms): 628 to 2,161 s each on one H200.", "bands that could complete a lower chain, in r²SCAN at the searches' cutoff, in our DFT code, 3 runs (123 atoms): 35 to 116 s each on one H100.", "single points in r²SCAN, with the search for lower states, in our DFT code, 8 runs (122 to 123 atoms): 135 to 483 s each on 8 vCPUs (AMD EPYC).", "single points in r²SCAN, then r²SCAN+rVV10, then PBEsol, with the search for lower states, in our DFT code, 7 runs (123 atoms): 148 to 225 s each on 8 vCPUs (AMD EPYC).", "single points in HSE06, then DD-PBE0, with the search for lower states, in our DFT code, 7 runs (123 atoms): 29 to 53 s each on one H200.", "relaxations of the film with the guest taken out, in r²SCAN at the searches' cutoff, in our DFT code, 3 runs (122 atoms): 225 to 309 s each on 4 vCPUs (AMD EPYC, Intel Xeon).", "searches for saddles and their ends with a learned potential, and not DFT, 2 runs (123 atoms): 264 to 288 s each on one shared H100.", "saddles from proposed paths, in r²SCAN at the searches' cutoff, in our DFT code (123 atoms): 96 s on one H200."]}